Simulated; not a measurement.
{"material": "amorphous Si₀.₆Ge₀.₄O₂ on GaN", "family": "amorphous insulators on GaN and silicon carbide", "design": {"channel": "GaN", "host": "Si", "guest": "Ge", "share": 0.4, "nitrogen": 0}, "what": "one periodic stack of amorphous Si₀.₆Ge₀.₄O₂ and GaN(0001), with two interfaces", "formula": "Ga120Ge16H18N120O89Si24", "method": "Quenched from the melt with the learned potential PET-MAD, and partly relaxed in r²SCAN with the channel's inner planes held. The barriers use this stack's line-up, HSE06 edges for the channel, and dielectric-dependent PBE0 edges for the vibrating glass. The channel is two mirrored halves, whose backs are capped with hydrogen and face each other across a gap.", "check_against_measurements": {"summary": "Barriers for holes were compared with 18 photoemission values from three groups, mostly of simple oxides on GaN. A change of insulator within one group's values was 0.63 eV off, against 1.03 eV for predicting no change, but among the metal oxides alone it was hardly better than predicting no change. Barriers for electrons failed the same check (1.6 eV off, no better than no change), and oxynitrides, the interface's own dipole and the other properties are unchecked.", "properties": {"barrier for holes": {"bar": "missed, with an error in a change of 0.63 eV, where 0.5 was allowed and predicting no change gives 1.03", "least_change_taken_as_resolved": "0.65 eV"}}, "failed": {"barrier for electrons": "an error in a change of 1.63 eV, against a bar of 0.50 and 1.60 for predicting no change"}}, "known_limit": "Against 12 measured cases on GaN and SiC, ten of this method's conduction edges were within about 0.8 eV, as often high as low. MgO's was about 3 eV too low, and that of an oxide of Al and Ti 1.5 eV too high. So a change in the barrier for electrons between insulators was no better than predicting none.", "caveats": ["By our own rule, a cell is partly crystallised if its cations' strongest Bragg peak is over half a perfect crystal's. Glassy ones have 0.15 to 0.4 of it, and some lie between.", "The hybrid's gaps of these glasses can miss those of real films by about 2 eV either way. Silica's is 9.9 eV against a measured 8.9 (Afanas'ev and Stesmans, 2000), and MgO's barriers on GaN are 2.3 eV for holes and 0.1 for electrons, against a measured 1.2 and 2.8 (Supardan and colleagues, 2019)."], "against_photoemission": "This very pair wasn't compared. In the check's SiO₂ on GaN, the barrier for holes is within 0.1 eV of the median of 2 series of measurements (whose values span 1.2 eV). This design may miss by another amount.", "quench_ps": 13.8, "partly_crystallised": false, "strongest_bragg_peak_of_the_cations": 0.231, "barriers_ev": {"electrons": 2.675, "holes": 2.713}, "r2scan_gap_at_one_k_point_ev": 2.385, "largest_force_left_ev_angstrom": 0.082, "structure_from_learned_potential": {"lattice_angstrom": [[9.567, 5.524, 0.0], [-9.567, 5.524, 0.0], [0.0, 0.0, 48.643]], "sites_fractional": [["Ga", 0.9974, 0.4994, 0.5764], ["Ga", 0.1656, 0.8349, 0.569], ["Ga", 0.0007, 0.9921, 0.5797], ["Ga", 0.1678, 0.3319, 0.5708], ["Ga", 0.3312, 0.6729, 0.5743], ["Ga", 0.3469, 0.1653, 0.5815], ["Ga", 0.4975, 0.504, 0.5766], ["Ga", 0.6648, 0.8346, 0.5773], ["Ga", 0.5091, 0.0249, 0.5772], ["Ga", 0.6544, 0.3236, 0.5789], ["Ga", 0.8244, 0.6628, 0.5806], ["Ga", 0.8503, 0.1683, 0.578], ["N", 0.1635, 0.6667, 0.5625], ["N", 0.3324, 0.9994, 0.5626], ["N", 0.1652, 0.163, 0.5644], ["N", 0.3299, 0.505, 0.562], ["N", 0.4993, 0.8444, 0.5647], ["N", 0.4955, 0.3381, 0.5642], ["N", 0.6653, 0.6689, 0.5639], ["N", 0.8356, 0.9964, 0.5646], ["N", 0.6869, 0.1727, 0.5636], ["N", 0.8284, 0.4953, 0.5652], ["N", 0.9953, 0.8254, 0.563], ["N", 0.0043, 0.3381, 0.5627], ["Ga", 0.166, 0.6651, 0.5221], ["Ga", 0.3353, 0.0022, 0.5226], ["Ga", 0.1665, 0.1639, 0.524], ["Ga", 0.3341, 0.5009, 0.5222], ["Ga", 0.5012, 0.8362, 0.5239], ["Ga", 0.4992, 0.3336, 0.5242], ["Ga", 0.6672, 0.667, 0.5239], ["Ga", 0.8338, 0.9997, 0.5243], ["Ga", 0.6704, 0.1683, 0.5239], ["Ga", 0.8316, 0.4993, 0.5247], ["Ga", 0.9967, 0.832, 0.5229], ["Ga", 0.9989, 0.3333, 0.5227], ["N", 0.0, 0.5, 0.5103], ["N", 0.1667, 0.8333, 0.5103], ["N", 0.0, 0.0, 0.5103], ["N", 0.1667, 0.3333, 0.5103], ["N", 0.3333, 0.6667, 0.5103], ["N", 0.3333, 0.1667, 0.5103], ["N", 0.5, 0.5, 0.5103], ["N", 0.6667, 0.8333, 0.5103], ["N", 0.5, 0.0, 0.5103], ["N", 0.6667, 0.3333, 0.5103], ["N", 0.8333, 0.6667, 0.5103], ["N", 0.8333, 0.1667, 0.5103], ["Ga", 0.0, 0.5, 0.47], ["Ga", 0.1667, 0.8333, 0.47], ["Ga", 0.0, 0.0, 0.47], ["Ga", 0.1667, 0.3333, 0.47], ["Ga", 0.3333, 0.6667, 0.47], ["Ga", 0.3333, 0.1667, 0.47], ["Ga", 0.5, 0.5, 0.47], ["Ga", 0.6667, 0.8333, 0.47], ["Ga", 0.5, 0.0, 0.47], ["Ga", 0.6667, 0.3333, 0.47], ["Ga", 0.8333, 0.6667, 0.47], ["Ga", 0.8333, 0.1667, 0.47], ["N", 0.1667, 0.6667, 0.4569], ["N", 0.3333, 1.0, 0.4569], ["N", 0.1667, 0.1667, 0.4569], ["N", 0.3333, 0.5, 0.4569], ["N", 0.5, 0.8333, 0.4569], ["N", 0.5, 0.3333, 0.4569], ["N", 0.6667, 0.6667, 0.4569], ["N", 0.8333, 1.0, 0.4569], ["N", 0.6667, 0.1667, 0.4569], ["N", 0.8333, 0.5, 0.4569], ["N", 0.0, 0.8333, 0.4569], ["N", 1.0, 0.3333, 0.4569], ["Ga", 0.1667, 0.6667, 0.4166], ["Ga", 0.3333, 1.0, 0.4166], ["Ga", 0.1667, 0.1667, 0.4166], ["Ga", 0.3333, 0.5, 0.4166], ["Ga", 0.5, 0.8333, 0.4166], ["Ga", 0.5, 0.3333, 0.4166], ["Ga", 0.6667, 0.6667, 0.4166], ["Ga", 0.8333, 1.0, 0.4166], ["Ga", 0.6667, 0.1667, 0.4166], ["Ga", 0.8333, 0.5, 0.4166], ["Ga", 0.0, 0.8333, 0.4166], ["Ga", 1.0, 0.3333, 0.4166], ["N", 0.0, 0.5, 0.4035], ["N", 0.1667, 0.8333, 0.4035], ["N", 0.0, 0.0, 0.4035], ["N", 0.1667, 0.3333, 0.4035], ["N", 0.3333, 0.6667, 0.4035], ["N", 0.3333, 0.1667, 0.4035], ["N", 0.5, 0.5, 0.4035], ["N", 0.6667, 0.8333, 0.4035], ["N", 0.5, 0.0, 0.4035], ["N", 0.6667, 0.3333, 0.4035], ["N", 0.8333, 0.6667, 0.4035], ["N", 0.8333, 0.1667, 0.4035], ["Ga", 0.0, 0.5, 0.3632], ["Ga", 0.1667, 0.8333, 0.3632], ["Ga", 0.0, 0.0, 0.3632], ["Ga", 0.1667, 0.3333, 0.3632], ["Ga", 0.3333, 0.6667, 0.3632], ["Ga", 0.3333, 0.1667, 0.3632], ["Ga", 0.5, 0.5, 0.3632], ["Ga", 0.6667, 0.8333, 0.3632], ["Ga", 0.5, 0.0, 0.3632], ["Ga", 0.6667, 0.3333, 0.3632], ["Ga", 0.8333, 0.6667, 0.3632], ["Ga", 0.8333, 0.1667, 0.3632], ["N", 0.1667, 0.6667, 0.3501], ["N", 0.3333, 1.0, 0.3501], ["N", 0.1667, 0.1667, 0.3501], ["N", 0.3333, 0.5, 0.3501], ["N", 0.5, 0.8333, 0.3501], ["N", 0.5, 0.3333, 0.3501], ["N", 0.6667, 0.6667, 0.3501], ["N", 0.8333, 1.0, 0.3501], ["N", 0.6667, 0.1667, 0.3501], ["N", 0.8333, 0.5, 0.3501], ["N", 0.0, 0.8333, 0.3501], ["N", 1.0, 0.3333, 0.3501], ["H", 0.3333, 1.0, 0.3291], ["H", 0.1667, 0.1667, 0.3291], ["H", 0.3333, 0.5, 0.3291], ["H", 0.5, 0.8333, 0.3291], ["H", 0.6667, 0.6667, 0.3291], ["H", 0.6667, 0.1667, 0.3291], ["H", 0.8333, 0.5, 0.3291], ["H", 0.0, 0.8333, 0.3291], ["H", 1.0, 0.3333, 0.3291], ["Ga", 0.0041, 0.508, 0.9986], ["Ga", 0.1683, 0.8329, 0.0004], ["Ga", 0.0078, 0.9977, 0.002], ["Ga", 0.1566, 0.3288, 0.0025], ["Ga", 0.3357, 0.6697, 0.9981], ["Ga", 0.3358, 0.165, 0.002], ["Ga", 0.4959, 0.4937, 0.9994], ["Ga", 0.6674, 0.8295, 0.9979], ["Ga", 0.5046, 0.0003, 0.0036], ["Ga", 0.6686, 0.3383, 1.0], ["Ga", 0.8341, 0.664, 0.0009], ["Ga", 0.8572, 0.1748, 1.0], ["N", 0.1721, 0.6683, 0.0133], ["N", 0.3367, 0.9973, 0.0137], ["N", 0.1717, 0.1697, 0.0151], ["N", 0.3296, 0.4985, 0.0118], ["N", 0.5047, 0.8344, 0.0132], ["N", 0.5024, 0.333, 0.0146], ["N", 0.6651, 0.6628, 0.0122], ["N", 0.8353, 0.9979, 0.0119], ["N", 0.6767, 0.1688, 0.0099], ["N", 0.8356, 0.4997, 0.0138], ["N", 0.9996, 0.829, 0.0145], ["N", 0.0002, 0.3457, 0.0155], ["Ga", 0.1672, 0.666, 0.0529], ["Ga", 0.3326, 0.9991, 0.0539], ["Ga", 0.1677, 0.1674, 0.0543], ["Ga", 0.333, 0.5003, 0.0527], ["Ga", 0.5003, 0.8321, 0.0534], ["Ga", 0.5006, 0.334, 0.0537], ["Ga", 0.6666, 0.6659, 0.0527], ["Ga", 0.8329, 0.999, 0.0528], ["Ga", 0.6692, 0.1684, 0.0528], ["Ga", 0.8346, 0.5002, 0.0533], ["Ga", 0.9998, 0.8322, 0.0538], ["Ga", 0.9999, 0.3358, 0.0544], ["N", 0.0, 0.5, 0.0666], ["N", 0.1667, 0.8333, 0.0666], ["N", 0.0, 0.0, 0.0666], ["N", 0.1667, 0.3333, 0.0666], ["N", 0.3333, 0.6667, 0.0666], ["N", 0.3333, 0.1667, 0.0666], ["N", 0.5, 0.5, 0.0666], ["N", 0.6667, 0.8333, 0.0666], ["N", 0.5, 0.0, 0.0666], ["N", 0.6667, 0.3333, 0.0666], ["N", 0.8333, 0.6667, 0.0666], ["N", 0.8333, 0.1667, 0.0666], ["Ga", 0.0, 0.5, 0.1068], ["Ga", 0.1667, 0.8333, 0.1068], ["Ga", 0.0, 0.0, 0.1068], ["Ga", 0.1667, 0.3333, 0.1068], ["Ga", 0.3333, 0.6667, 0.1068], ["Ga", 0.3333, 0.1667, 0.1068], ["Ga", 0.5, 0.5, 0.1068], ["Ga", 0.6667, 0.8333, 0.1068], ["Ga", 0.5, 0.0, 0.1068], ["Ga", 0.6667, 0.3333, 0.1068], ["Ga", 0.8333, 0.6667, 0.1068], ["Ga", 0.8333, 0.1667, 0.1068], ["N", 0.1667, 0.6667, 0.1199], ["N", 0.3333, 1.0, 0.1199], ["N", 0.1667, 0.1667, 0.1199], ["N", 0.3333, 0.5, 0.1199], ["N", 0.5, 0.8333, 0.1199], ["N", 0.5, 0.3333, 0.1199], ["N", 0.6667, 0.6667, 0.1199], ["N", 0.8333, 1.0, 0.1199], ["N", 0.6667, 0.1667, 0.1199], ["N", 0.8333, 0.5, 0.1199], ["N", 0.0, 0.8333, 0.1199], ["N", 1.0, 0.3333, 0.1199], ["Ga", 0.1667, 0.6667, 0.1602], ["Ga", 0.3333, 1.0, 0.1602], ["Ga", 0.1667, 0.1667, 0.1602], ["Ga", 0.3333, 0.5, 0.1602], ["Ga", 0.5, 0.8333, 0.1602], ["Ga", 0.5, 0.3333, 0.1602], ["Ga", 0.6667, 0.6667, 0.1602], ["Ga", 0.8333, 1.0, 0.1602], ["Ga", 0.6667, 0.1667, 0.1602], ["Ga", 0.8333, 0.5, 0.1602], ["Ga", 0.0, 0.8333, 0.1602], ["Ga", 1.0, 0.3333, 0.1602], ["N", 0.0, 0.5, 0.1733], ["N", 0.1667, 0.8333, 0.1733], ["N", 0.0, 0.0, 0.1733], ["N", 0.1667, 0.3333, 0.1733], ["N", 0.3333, 0.6667, 0.1733], ["N", 0.3333, 0.1667, 0.1733], ["N", 0.5, 0.5, 0.1733], ["N", 0.6667, 0.8333, 0.1733], ["N", 0.5, 0.0, 0.1733], ["N", 0.6667, 0.3333, 0.1733], ["N", 0.8333, 0.6667, 0.1733], ["N", 0.8333, 0.1667, 0.1733], ["Ga", 0.0, 0.5, 0.2136], ["Ga", 0.1667, 0.8333, 0.2136], ["Ga", 0.0, 0.0, 0.2136], ["Ga", 0.1667, 0.3333, 0.2136], ["Ga", 0.3333, 0.6667, 0.2136], ["Ga", 0.3333, 0.1667, 0.2136], ["Ga", 0.5, 0.5, 0.2136], ["Ga", 0.6667, 0.8333, 0.2136], ["Ga", 0.5, 0.0, 0.2136], ["Ga", 0.6667, 0.3333, 0.2136], ["Ga", 0.8333, 0.6667, 0.2136], ["Ga", 0.8333, 0.1667, 0.2136], ["N", 0.1667, 0.6667, 0.2267], ["N", 0.3333, 1.0, 0.2267], ["N", 0.1667, 0.1667, 0.2267], ["N", 0.3333, 0.5, 0.2267], ["N", 0.5, 0.8333, 0.2267], ["N", 0.5, 0.3333, 0.2267], ["N", 0.6667, 0.6667, 0.2267], ["N", 0.8333, 1.0, 0.2267], ["N", 0.6667, 0.1667, 0.2267], ["N", 0.8333, 0.5, 0.2267], ["N", 0.0, 0.8333, 0.2267], ["N", 1.0, 0.3333, 0.2267], ["H", 0.3333, 1.0, 0.2477], ["H", 0.1667, 0.1667, 0.2477], ["H", 0.3333, 0.5, 0.2477], ["H", 0.5, 0.8333, 0.2477], ["H", 0.6667, 0.6667, 0.2477], ["H", 0.6667, 0.1667, 0.2477], ["H", 0.8333, 0.5, 0.2477], ["H", 0.0, 0.8333, 0.2477], ["H", 1.0, 0.3333, 0.2477], ["O", 0.7688, 0.794, 0.8301], ["Si", 0.5112, 0.8096, 0.6816], ["Si", 0.159, 0.3853, 0.6776], ["O", 0.4679, 0.6816, 0.6612], ["Si", 0.1652, 0.5927, 0.6331], ["Ge", 0.7078, 0.4861, 0.9396], ["O", 0.0308, 0.3513, 0.8475], ["O", 0.8085, 0.3969, 0.7137], ["O", 0.9776, 0.7536, 0.8166], ["Ge", 0.6499, 0.5099, 0.8612], ["Si", 0.401, 0.2235, 0.7919], ["O", 0.4924, 0.9959, 0.7839], ["O", 0.3642, 0.1579, 0.9656], ["O", 0.9442, 0.1843, 0.6115], ["O", 0.8853, 0.8777, 0.8947], ["O", 0.522, 0.5463, 0.8729], ["O", 0.0547, 0.2969, 0.7959], ["O", 0.8204, 0.7329, 0.6568], ["O", 0.0233, 0.2335, 0.973], ["Si", 0.0144, 0.6786, 0.9505], ["Ge", 0.6425, 0.0726, 0.9169], ["O", 0.8729, 0.8822, 0.7837], ["Si", 0.697, 0.8923, 0.8343], ["Ge", 0.4738, 0.6601, 0.6264], ["O", 0.0596, 0.0145, 0.9665], ["O", 0.3056, 0.1648, 0.8768], ["O", 0.6149, 0.8093, 0.7051], ["O", 0.8022, 0.0622, 0.8409], ["O", 0.7926, 0.2294, 0.9277], ["O", 0.2409, 0.8341, 0.806], ["Si", 0.1356, 0.2074, 0.7939], ["O", 0.0646, 0.4132, 0.7], ["O", 0.3055, 0.2982, 0.7888], ["O", 0.8688, 0.9479, 0.7313], ["Ge", 0.8583, 0.7119, 0.902], ["O", 0.6275, 0.8897, 0.8052], ["Si", 0.681, 0.3574, 0.6921], ["O", 0.4867, 0.7239, 0.913], ["O", 0.2091, 0.254, 0.9369], ["O", 0.0268, 0.4645, 0.8976], ["Si", 0.926, 0.1539, 0.6443], ["O", 0.4339, 0.5029, 0.6117], ["O", 0.3462, 0.2263, 0.6624], ["O", 0.8532, 0.6412, 0.9627], ["Ge", 0.1154, 0.5149, 0.8653], ["O", 0.3656, 0.7019, 0.9615], ["O", 0.9733, 0.1408, 0.8806], ["Ge", 0.9121, 0.3093, 0.7825], ["O", 0.9283, 0.0741, 0.9313], ["O", 0.9185, 0.8667, 0.6096], ["O", 0.3649, 0.7924, 0.6934], ["O", 0.8513, 0.4133, 0.7991], ["O", 0.1691, 0.8723, 0.7], ["O", 0.341, 0.9808, 0.6528], ["O", 0.7005, 0.6188, 0.9211], ["Si", 0.7232, 0.9416, 0.724], ["Si", 0.9714, 0.4486, 0.7216], ["O", 0.0449, 0.6146, 0.7267], ["Si", 0.3276, 0.9324, 0.78], ["O", 0.2753, 0.8378, 0.7525], ["O", 0.7142, 0.9836, 0.8995], ["O", 0.1421, 0.8129, 0.9639], ["Ge", 0.7146, 0.5594, 0.6465], ["Ge", 0.2448, 0.0979, 0.8435], ["O", 0.1947, 0.4932, 0.6524], ["O", 0.8232, 0.6301, 0.8699], ["O", 0.5725, 0.815, 0.857], ["Ge", 0.25, 0.0694, 0.6452], ["O", 0.2939, 0.5824, 0.87], ["O", 0.6365, 0.9245, 0.7517], ["O", 0.2247, 0.0912, 0.6109], ["Ge", 0.4717, 0.6719, 0.8786], ["O", 0.5471, 0.9562, 0.9437], ["Si", 0.966, 0.9501, 0.7565], ["O", 0.6152, 0.1926, 0.6856], ["Ge", 0.3794, 0.2967, 0.9467], ["Ge", 0.2573, 0.8371, 0.6745], ["O", 0.8071, 0.2551, 0.876], ["Si", 0.1234, 0.7835, 0.8302], ["Si", 0.9028, 0.2019, 0.8595], ["O", 0.5157, 0.1688, 0.6011], ["O", 0.7948, 0.4496, 0.9129], ["Si", 0.8434, 0.7573, 0.8044], ["O", 0.0132, 0.5368, 0.9607], ["O", 0.5421, 0.4983, 0.6577], ["O", 0.6402, 0.7965, 0.9612], ["O", 0.7692, 0.1432, 0.783], ["O", 0.0684, 0.2341, 0.6628], ["O", 0.0776, 0.9543, 0.6558], ["O", 0.863, 0.9892, 0.6508], ["Si", 0.8607, 0.354, 0.904], ["O", 0.4917, 0.3275, 0.9188], ["O", 0.5428, 0.3698, 0.7006], ["Si", 0.874, 0.0138, 0.9013], ["O", 0.9692, 0.3711, 0.7498], ["O", 0.0357, 0.8572, 0.7486], ["O", 0.5615, 0.3182, 0.7812], ["O", 0.1748, 0.9195, 0.8503], ["O", 0.7713, 0.6198, 0.7838], ["O", 0.6209, 0.8045, 0.614], ["Si", 0.9207, 0.8844, 0.6429], ["Si", 0.6339, 0.9904, 0.7808], ["O", 0.148, 0.7035, 0.6518], ["O", 0.5123, 0.0905, 0.8994], ["O", 0.1034, 0.647, 0.8471], ["O", 0.1237, 0.1265, 0.8239], ["O", 0.035, 0.5156, 0.6131], ["O", 0.074, 0.1073, 0.7669], ["O", 0.317, 0.673, 0.6142], ["O", 0.473, 0.462, 0.9622], ["O", 0.7291, 0.5435, 0.6112], ["O", 0.66, 0.3536, 0.9629], ["Ge", 0.1303, 0.793, 0.732], ["O", 0.6078, 0.3401, 0.8699], ["Si", 0.0607, 0.1422, 0.9509], ["Si", 0.4322, 0.374, 0.678], ["Si", 0.5089, 0.7875, 0.9442], ["O", 0.3078, 0.4038, 0.6893], ["O", 0.5874, 0.9579, 0.6657], ["O", 0.315, 0.0727, 0.7763], ["Si", 0.6949, 0.1082, 0.6787], ["Ge", 0.4736, 0.2207, 0.8901], ["O", 0.0024, 0.7171, 0.9184], ["Ge", 0.7129, 0.4516, 0.797], ["O", 0.7595, 0.4537, 0.6653], ["O", 0.8172, 0.1979, 0.6568], ["O", 0.6456, 0.4891, 0.8261], ["O", 0.4002, 0.1806, 0.8242], ["O", 0.758, 0.0825, 0.7071]]}, "structure_after_r2scan": {"lattice_angstrom": [[9.567, 5.524, 0.0], [-9.567, 5.524, 0.0], [0.0, 0.0, 48.643]], "sites_fractional": [["Ga", 0.9998, 0.5014, 0.5765], ["Ga", 0.1659, 0.8352, 0.5701], ["Ga", 0.0018, 0.9951, 0.5795], ["Ga", 0.1708, 0.334, 0.5714], ["Ga", 0.3327, 0.6714, 0.5744], ["Ga", 0.3506, 0.1643, 0.582], ["Ga", 0.4969, 0.5019, 0.5766], ["Ga", 0.6655, 0.8315, 0.5781], ["Ga", 0.5099, 0.0222, 0.577], ["Ga", 0.6549, 0.3186, 0.578], ["Ga", 0.8229, 0.6585, 0.5787], ["Ga", 0.8496, 0.1694, 0.5779], ["N", 0.1658, 0.6682, 0.5623], ["N", 0.3333, 0.9987, 0.5626], ["N", 0.1672, 0.164, 0.565], ["N", 0.3319, 0.5053, 0.5615], ["N", 0.5015, 0.8434, 0.5651], ["N", 0.4971, 0.3368, 0.5641], ["N", 0.6642, 0.6669, 0.5633], ["N", 0.835, 0.9966, 0.5649], ["N", 0.6865, 0.1703, 0.5628], ["N", 0.8279, 0.4926, 0.5651], ["N", 0.9942, 0.8251, 0.5638], ["N", 0.0061, 0.3393, 0.563], ["Ga", 0.1664, 0.6657, 0.5223], ["Ga", 0.335, 0.0019, 0.5228], ["Ga", 0.1668, 0.1644, 0.5243], ["Ga", 0.334, 0.5008, 0.5222], ["Ga", 0.5017, 0.8363, 0.5243], ["Ga", 0.499, 0.3335, 0.5242], ["Ga", 0.6664, 0.6668, 0.5237], ["Ga", 0.8332, 0.9995, 0.5246], ["Ga", 0.6702, 0.1677, 0.5234], ["Ga", 0.8315, 0.4985, 0.5245], ["Ga", 0.997, 0.832, 0.5233], ["Ga", 0.9994, 0.3336, 0.523], ["N", 0.0, 0.5, 0.5103], ["N", 0.1667, 0.8333, 0.5103], ["N", 0.0, 0.0, 0.5103], ["N", 0.1667, 0.3333, 0.5103], ["N", 0.3333, 0.6667, 0.5103], ["N", 0.3333, 0.1667, 0.5103], ["N", 0.5, 0.5, 0.5103], ["N", 0.6667, 0.8333, 0.5103], ["N", 0.5, 0.0, 0.5103], ["N", 0.6667, 0.3333, 0.5103], ["N", 0.8333, 0.6667, 0.5103], ["N", 0.8333, 0.1667, 0.5103], ["Ga", 0.0, 0.5, 0.47], ["Ga", 0.1667, 0.8333, 0.47], ["Ga", 0.0, 0.0, 0.47], ["Ga", 0.1667, 0.3333, 0.47], ["Ga", 0.3333, 0.6667, 0.47], ["Ga", 0.3333, 0.1667, 0.47], ["Ga", 0.5, 0.5, 0.47], ["Ga", 0.6667, 0.8333, 0.47], ["Ga", 0.5, 0.0, 0.47], ["Ga", 0.6667, 0.3333, 0.47], ["Ga", 0.8333, 0.6667, 0.47], ["Ga", 0.8333, 0.1667, 0.47], ["N", 0.1667, 0.6667, 0.4569], ["N", 0.3333, 1.0, 0.4569], ["N", 0.1667, 0.1667, 0.4569], ["N", 0.3333, 0.5, 0.4569], ["N", 0.5, 0.8333, 0.4569], ["N", 0.5, 0.3333, 0.4569], ["N", 0.6667, 0.6667, 0.4569], ["N", 0.8333, 1.0, 0.4569], ["N", 0.6667, 0.1667, 0.4569], ["N", 0.8333, 0.5, 0.4569], ["N", 0.0, 0.8333, 0.4569], ["N", 1.0, 0.3333, 0.4569], ["Ga", 0.1667, 0.6667, 0.4166], ["Ga", 0.3333, 1.0, 0.4166], ["Ga", 0.1667, 0.1667, 0.4166], ["Ga", 0.3333, 0.5, 0.4166], ["Ga", 0.5, 0.8333, 0.4166], ["Ga", 0.5, 0.3333, 0.4166], ["Ga", 0.6667, 0.6667, 0.4166], ["Ga", 0.8333, 1.0, 0.4166], ["Ga", 0.6667, 0.1667, 0.4166], ["Ga", 0.8333, 0.5, 0.4166], ["Ga", 0.0, 0.8333, 0.4166], ["Ga", 1.0, 0.3333, 0.4166], ["N", 0.0, 0.5, 0.4035], ["N", 0.1667, 0.8333, 0.4035], ["N", 0.0, 0.0, 0.4035], ["N", 0.1667, 0.3333, 0.4035], ["N", 0.3333, 0.6667, 0.4035], ["N", 0.3333, 0.1667, 0.4035], ["N", 0.5, 0.5, 0.4035], ["N", 0.6667, 0.8333, 0.4035], ["N", 0.5, 0.0, 0.4035], ["N", 0.6667, 0.3333, 0.4035], ["N", 0.8333, 0.6667, 0.4035], ["N", 0.8333, 0.1667, 0.4035], ["Ga", 0.0, 0.5, 0.3632], ["Ga", 0.1667, 0.8333, 0.3632], ["Ga", 0.0, 0.0, 0.3632], ["Ga", 0.1667, 0.3333, 0.3632], ["Ga", 0.3333, 0.6667, 0.3632], ["Ga", 0.3333, 0.1667, 0.3632], ["Ga", 0.5, 0.5, 0.3632], ["Ga", 0.6667, 0.8333, 0.3632], ["Ga", 0.5, 0.0, 0.3632], ["Ga", 0.6667, 0.3333, 0.3632], ["Ga", 0.8333, 0.6667, 0.3632], ["Ga", 0.8333, 0.1667, 0.3632], ["N", 0.1667, 0.6667, 0.3501], ["N", 0.3333, 1.0, 0.3501], ["N", 0.1667, 0.1667, 0.3501], ["N", 0.3333, 0.5, 0.3501], ["N", 0.5, 0.8333, 0.3501], ["N", 0.5, 0.3333, 0.3501], ["N", 0.6667, 0.6667, 0.3501], ["N", 0.8333, 1.0, 0.3501], ["N", 0.6667, 0.1667, 0.3501], ["N", 0.8333, 0.5, 0.3501], ["N", 0.0, 0.8333, 0.3501], ["N", 1.0, 0.3333, 0.3501], ["H", 0.3333, 1.0, 0.3291], ["H", 0.1667, 0.1667, 0.3291], ["H", 0.3333, 0.5, 0.3291], ["H", 0.5, 0.8333, 0.3291], ["H", 0.6667, 0.6667, 0.3291], ["H", 0.6667, 0.1667, 0.3291], ["H", 0.8333, 0.5, 0.3291], ["H", 0.0, 0.8333, 0.3291], ["H", 1.0, 0.3333, 0.3291], ["Ga", 0.9998, 0.5057, 0.9984], ["Ga", 0.1641, 0.83, 0.9997], ["Ga", 0.0034, 0.9955, 0.0014], ["Ga", 0.1516, 0.3262, 0.0024], ["Ga", 0.3316, 0.6667, 0.9983], ["Ga", 0.3329, 0.1635, 0.0021], ["Ga", 0.4938, 0.4921, 0.9991], ["Ga", 0.6629, 0.8276, 0.9974], ["Ga", 0.5017, 0.9984, 0.003], ["Ga", 0.6659, 0.3366, 0.9999], ["Ga", 0.8306, 0.6625, 0.0007], ["Ga", 0.8524, 0.173, 0.0002], ["N", 0.1685, 0.6664, 0.0131], ["N", 0.3334, 0.9949, 0.0132], ["N", 0.1673, 0.1672, 0.0147], ["N", 0.327, 0.4955, 0.0115], ["N", 0.501, 0.8325, 0.013], ["N", 0.4995, 0.3313, 0.0146], ["N", 0.6619, 0.6616, 0.012], ["N", 0.8314, 0.9958, 0.0118], ["N", 0.6733, 0.1671, 0.0101], ["N", 0.8324, 0.4984, 0.0139], ["N", 0.9969, 0.8281, 0.0142], ["N", 0.9972, 0.3444, 0.0156], ["Ga", 0.1667, 0.6659, 0.0528], ["Ga", 0.3322, 0.9986, 0.0537], ["Ga", 0.167, 0.167, 0.0541], ["Ga", 0.3327, 0.4997, 0.0525], ["Ga", 0.5001, 0.8322, 0.0533], ["Ga", 0.5004, 0.334, 0.0537], ["Ga", 0.6662, 0.6659, 0.0526], ["Ga", 0.8324, 0.9986, 0.0527], ["Ga", 0.6686, 0.168, 0.0528], ["Ga", 0.8342, 0.5, 0.0533], ["Ga", 0.9994, 0.8322, 0.0537], ["Ga", 0.9997, 0.3359, 0.0545], ["N", 0.0, 0.5, 0.0666], ["N", 0.1667, 0.8333, 0.0666], ["N", 0.0, 0.0, 0.0666], ["N", 0.1667, 0.3333, 0.0666], ["N", 0.3333, 0.6667, 0.0666], ["N", 0.3333, 0.1667, 0.0666], ["N", 0.5, 0.5, 0.0666], ["N", 0.6667, 0.8333, 0.0666], ["N", 0.5, 0.0, 0.0666], ["N", 0.6667, 0.3333, 0.0666], ["N", 0.8333, 0.6667, 0.0666], ["N", 0.8333, 0.1667, 0.0666], ["Ga", 0.0, 0.5, 0.1068], ["Ga", 0.1667, 0.8333, 0.1068], ["Ga", 0.0, 0.0, 0.1068], ["Ga", 0.1667, 0.3333, 0.1068], ["Ga", 0.3333, 0.6667, 0.1068], ["Ga", 0.3333, 0.1667, 0.1068], ["Ga", 0.5, 0.5, 0.1068], ["Ga", 0.6667, 0.8333, 0.1068], ["Ga", 0.5, 0.0, 0.1068], ["Ga", 0.6667, 0.3333, 0.1068], ["Ga", 0.8333, 0.6667, 0.1068], ["Ga", 0.8333, 0.1667, 0.1068], ["N", 0.1667, 0.6667, 0.1199], ["N", 0.3333, 1.0, 0.1199], ["N", 0.1667, 0.1667, 0.1199], ["N", 0.3333, 0.5, 0.1199], ["N", 0.5, 0.8333, 0.1199], ["N", 0.5, 0.3333, 0.1199], ["N", 0.6667, 0.6667, 0.1199], ["N", 0.8333, 1.0, 0.1199], ["N", 0.6667, 0.1667, 0.1199], ["N", 0.8333, 0.5, 0.1199], ["N", 0.0, 0.8333, 0.1199], ["N", 1.0, 0.3333, 0.1199], ["Ga", 0.1667, 0.6667, 0.1602], ["Ga", 0.3333, 1.0, 0.1602], ["Ga", 0.1667, 0.1667, 0.1602], ["Ga", 0.3333, 0.5, 0.1602], ["Ga", 0.5, 0.8333, 0.1602], ["Ga", 0.5, 0.3333, 0.1602], ["Ga", 0.6667, 0.6667, 0.1602], ["Ga", 0.8333, 1.0, 0.1602], ["Ga", 0.6667, 0.1667, 0.1602], ["Ga", 0.8333, 0.5, 0.1602], ["Ga", 0.0, 0.8333, 0.1602], ["Ga", 1.0, 0.3333, 0.1602], ["N", 0.0, 0.5, 0.1733], ["N", 0.1667, 0.8333, 0.1733], ["N", 0.0, 0.0, 0.1733], ["N", 0.1667, 0.3333, 0.1733], ["N", 0.3333, 0.6667, 0.1733], ["N", 0.3333, 0.1667, 0.1733], ["N", 0.5, 0.5, 0.1733], ["N", 0.6667, 0.8333, 0.1733], ["N", 0.5, 0.0, 0.1733], ["N", 0.6667, 0.3333, 0.1733], ["N", 0.8333, 0.6667, 0.1733], ["N", 0.8333, 0.1667, 0.1733], ["Ga", 0.0, 0.5, 0.2136], ["Ga", 0.1667, 0.8333, 0.2136], ["Ga", 0.0, 0.0, 0.2136], ["Ga", 0.1667, 0.3333, 0.2136], ["Ga", 0.3333, 0.6667, 0.2136], ["Ga", 0.3333, 0.1667, 0.2136], ["Ga", 0.5, 0.5, 0.2136], ["Ga", 0.6667, 0.8333, 0.2136], ["Ga", 0.5, 0.0, 0.2136], ["Ga", 0.6667, 0.3333, 0.2136], ["Ga", 0.8333, 0.6667, 0.2136], ["Ga", 0.8333, 0.1667, 0.2136], ["N", 0.1667, 0.6667, 0.2267], ["N", 0.3333, 1.0, 0.2267], ["N", 0.1667, 0.1667, 0.2267], ["N", 0.3333, 0.5, 0.2267], ["N", 0.5, 0.8333, 0.2267], ["N", 0.5, 0.3333, 0.2267], ["N", 0.6667, 0.6667, 0.2267], ["N", 0.8333, 1.0, 0.2267], ["N", 0.6667, 0.1667, 0.2267], ["N", 0.8333, 0.5, 0.2267], ["N", 0.0, 0.8333, 0.2267], ["N", 1.0, 0.3333, 0.2267], ["H", 0.3333, 1.0, 0.2477], ["H", 0.1667, 0.1667, 0.2477], ["H", 0.3333, 0.5, 0.2477], ["H", 0.5, 0.8333, 0.2477], ["H", 0.6667, 0.6667, 0.2477], ["H", 0.6667, 0.1667, 0.2477], ["H", 0.8333, 0.5, 0.2477], ["H", 0.0, 0.8333, 0.2477], ["H", 1.0, 0.3333, 0.2477], ["O", 0.744, 0.7848, 0.8296], ["Si", 0.4992, 0.8254, 0.681], ["Si", 0.151, 0.4074, 0.6788], ["O", 0.4448, 0.7005, 0.6596], ["Si", 0.1721, 0.6168, 0.6317], ["Ge", 0.6856, 0.4769, 0.94], ["O", 0.0041, 0.3407, 0.8466], ["O", 0.8066, 0.4249, 0.7122], ["O", 0.9498, 0.7402, 0.8162], ["Ge", 0.6283, 0.5002, 0.8613], ["Si", 0.3787, 0.2189, 0.7921], ["O", 0.4676, 0.9881, 0.784], ["O", 0.3486, 0.152, 0.9654], ["O", 0.933, 0.1981, 0.6125], ["O", 0.8714, 0.8711, 0.8958], ["O", 0.4972, 0.5336, 0.8724], ["O", 0.0325, 0.2904, 0.795], ["O", 0.8395, 0.7611, 0.6583], ["O", 0.0136, 0.2316, 0.973], ["Si", 0.9994, 0.6714, 0.9502], ["Ge", 0.6241, 0.0635, 0.9166], ["O", 0.8498, 0.8736, 0.7831], ["Si", 0.6699, 0.8804, 0.834], ["Ge", 0.4766, 0.6453, 0.6287], ["O", 0.0425, 0.0101, 0.9652], ["O", 0.2839, 0.1503, 0.8768], ["O", 0.6028, 0.8195, 0.7039], ["O", 0.7737, 0.05, 0.8406], ["O", 0.7721, 0.2215, 0.9273], ["O", 0.209, 0.8217, 0.8027], ["Si", 0.1137, 0.2008, 0.794], ["O", 0.058, 0.4237, 0.7031], ["O", 0.2834, 0.2937, 0.789], ["O", 0.8509, 0.9498, 0.7311], ["Ge", 0.8398, 0.7028, 0.9023], ["O", 0.5972, 0.8738, 0.805], ["Si", 0.6779, 0.3797, 0.6908], ["O", 0.4688, 0.7151, 0.9129], ["O", 0.1997, 0.2575, 0.9376], ["O", 0.0023, 0.4564, 0.8964], ["Si", 0.9186, 0.1727, 0.6454], ["O", 0.4219, 0.4885, 0.6112], ["O", 0.3604, 0.2738, 0.6566], ["O", 0.8394, 0.6354, 0.9626], ["Ge", 0.0915, 0.5049, 0.8642], ["O", 0.3547, 0.6916, 0.9616], ["O", 0.9515, 0.1284, 0.8787], ["Ge", 0.8848, 0.2966, 0.7827], ["O", 0.921, 0.0815, 0.9297], ["O", 0.9354, 0.9001, 0.6119], ["O", 0.356, 0.8089, 0.6942], ["O", 0.83, 0.4085, 0.7978], ["O", 0.1066, 0.8063, 0.6974], ["O", 0.3389, 0.0217, 0.6649], ["O", 0.6817, 0.6114, 0.9213], ["Si", 0.7074, 0.9481, 0.7239], ["Si", 0.9542, 0.4455, 0.7242], ["O", 0.0313, 0.5987, 0.7383], ["Si", 0.305, 0.9293, 0.7786], ["O", 0.2625, 0.8511, 0.7491], ["O", 0.6973, 0.974, 0.8998], ["O", 0.1283, 0.8069, 0.9634], ["Ge", 0.7286, 0.5939, 0.6461], ["Ge", 0.2218, 0.0885, 0.8431], ["O", 0.1752, 0.5236, 0.6563], ["O", 0.801, 0.6227, 0.87], ["O", 0.5475, 0.8031, 0.857], ["Ge", 0.2571, 0.0989, 0.6473], ["O", 0.2696, 0.5711, 0.87], ["O", 0.62, 0.9278, 0.7516], ["O", 0.2374, 0.0868, 0.6121], ["Ge", 0.4482, 0.6596, 0.8786], ["O", 0.5301, 0.9479, 0.9437], ["Si", 0.9443, 0.9442, 0.7563], ["O", 0.6103, 0.214, 0.6861], ["Ge", 0.3673, 0.2916, 0.9466], ["Ge", 0.2457, 0.8486, 0.6753], ["O", 0.783, 0.2432, 0.8758], ["Si", 0.099, 0.7729, 0.8284], ["Si", 0.8773, 0.1902, 0.8588], ["O", 0.5214, 0.1677, 0.601], ["O", 0.7723, 0.4413, 0.9127], ["Si", 0.8179, 0.7478, 0.8039], ["O", 0.0017, 0.5316, 0.9606], ["O", 0.5516, 0.5477, 0.6565], ["O", 0.6304, 0.7941, 0.9607], ["O", 0.7427, 0.1325, 0.787], ["O", 0.0654, 0.2604, 0.6624], ["O", 0.0846, 0.9979, 0.6589], ["O", 0.8587, 0.0089, 0.6524], ["Si", 0.8373, 0.3453, 0.9034], ["O", 0.4753, 0.3165, 0.9184], ["O", 0.5436, 0.4018, 0.698], ["Si", 0.8584, 0.0074, 0.901], ["O", 0.9181, 0.3314, 0.7481], ["O", 0.0122, 0.851, 0.7472], ["O", 0.5385, 0.3121, 0.7811], ["O", 0.1544, 0.9096, 0.8483], ["O", 0.7443, 0.6113, 0.7831], ["O", 0.6235, 0.7858, 0.6146], ["Si", 0.9307, 0.9163, 0.6447], ["Si", 0.6087, 0.9816, 0.7816], ["O", 0.1821, 0.7581, 0.644], ["O", 0.4932, 0.0785, 0.8987], ["O", 0.0839, 0.6373, 0.845], ["O", 0.1012, 0.1192, 0.8238], ["O", 0.0365, 0.5364, 0.6129], ["O", 0.0535, 0.0999, 0.7671], ["O", 0.3169, 0.6606, 0.6131], ["O", 0.4782, 0.458, 0.9614], ["O", 0.7371, 0.5691, 0.6114], ["O", 0.6524, 0.3452, 0.9629], ["Ge", 0.102, 0.7763, 0.7326], ["O", 0.5862, 0.3292, 0.8692], ["Si", 0.0485, 0.1418, 0.9503], ["Si", 0.4354, 0.4101, 0.6758], ["Si", 0.496, 0.7804, 0.9439], ["O", 0.3068, 0.4307, 0.6876], ["O", 0.5771, 0.9754, 0.6655], ["O", 0.2928, 0.0698, 0.7762], ["Si", 0.6844, 0.1237, 0.6795], ["Ge", 0.4535, 0.2083, 0.8895], ["O", 0.9854, 0.7079, 0.9181], ["Ge", 0.6906, 0.445, 0.7967], ["O", 0.7521, 0.4701, 0.6633], ["O", 0.8097, 0.2151, 0.6583], ["O", 0.6265, 0.4828, 0.8262], ["O", 0.3781, 0.1748, 0.8243], ["O", 0.7422, 0.0913, 0.7078]]}, "definitions": "The barrier for holes is the channel's valence edge less the insulator's, and that for electrons is the insulator's conduction edge less the channel's. By our own rule, the glass's valence edge passes over one filled level for every 20 anions, which in oxides usually puts it 0.2 to 0.7 eV under the highest, and with nitrogen can put it further. Its conduction edge passes over up to as many empty levels that are spread over fewer than ten atoms.", "run_times": ["r²SCAN and HSE06 on the channel's crystal (4 atoms): 11 s on 16 vCPUs (Intel Xeon).", "melt, quench and vibrations of the glass with PET-MAD, 6 runs (114 atoms): 1,279 to 2,424 s each on 4 vCPUs (AMD EPYC, Intel Xeon).", "r²SCAN relaxation of the glass in the DFT code, 6 runs (114 atoms): 92 to 279 s each on 16 vCPUs (AMD EPYC, Intel Xeon).", "levels of the glass in the DFT code, once with HSE06 and twice with dielectric-dependent PBE0, 6 runs (114 atoms): 265 to 495 s each on 16 vCPUs (AMD EPYC, Intel Xeon).", "melt and quench of the insulator on the channel with PET-MAD, 10 runs (297 atoms): 797 to 2,267 s each on 16 vCPUs (AMD EPYC, Intel Xeon).", "r²SCAN relaxation of the stack in the DFT code, 10 runs (387 atoms): 276 to 1,215 s each on 16 vCPUs (AMD EPYC, Intel Xeon)."]}